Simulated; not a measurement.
{"formula": "KAg4Hg3F12", "space_group": "Im-3", "property": "magnetic ground state among collinear orders", "method": {"name": "r²SCAN", "program": "dft", "known_error": "On oxides and halides that come out as metals without a U in our tests, it told rightly whether a magnet has a net moment or is an antiferromagnet in 25 of 44, and gave moments to 32 of 38 that have no magnetic order. Its competing phases and elements may have used any of our builds. Put on one zero, their energies agreed within 0.13 meV per atom in nine of ten, but about one magnetic run in fifty ended in another state."}, "notes": ["The moments are spins alone, and a site's is that within a sphere whose radius is about 0.4 of its atom's shortest bond.", "The values with spin–orbit coupling rest on a further run, with no atom moved and the spins started along c. All the others leave it out.", "Without a U, r²SCAN can turn an insulating oxide or halide with moments into a metal.", "r²SCAN can give a metal moments that are too large, or that the real one lacks, and can choose the wrong order."], "caution": "Some of these results are doubtful; see the notes after them.", "structure": {"cell": {"a": 8.669}, "sites": [["K", "2a", 0, 0, 0], ["Ag", "8c", 0.25, 0.25, 0.25], ["Hg", "6b", 0, 0.5, 0.5], ["F", "24g", 0, 0.1743, 0.3133]], "relaxed_in": "r²SCAN", "starting_structure": "a calculated one from the Alexandria database"}, "values": {"magnetic_order": "ferromagnetic", "kind_of_order_is_decided_in_this_method": true, "net_moment_μB_per_formula_unit": 1.0, "magnetisation_T": 0.036, "site_moments_μB": {"Ag": 0.17}, "spin_polarisation_at_fermi_level_percent": -89, "whole_band_gap_of_the_insulating_spin_eV": 0.35, "with_spin_orbit": {"sizes_of_spin_moments_μB": {"Ag": 0.17}, "net_spin_moment_μB_per_formula_unit": 0.97}, "without_it_on_the_same_k_points": {"sizes_of_spin_moments_μB": {"Ag": 0.17}, "net_spin_moment_μB_per_formula_unit": 1.0}, "list_of_orders": [{"order": "parallel spins", "energy_meV_per_magnetic_atom": 0}, {"order": "no moments", "energy_meV_per_magnetic_atom": 6.3}]}, "ground_state": {"method": "r²SCAN", "program": "dft", "energy_above_hull_meV_per_atom": 68}, "notes_on_the_results": {"notes": ["By their coarse meshes of k-points, the list's energies can be several meV off.", "The polarisation is averaged over about 0.1 eV, and is negative since it favours the minority spin.", "This is the lowest state found from five collinear starts. The list's distances and energies, per Ag, are from rougher runs with fewer k-points, on the structure relaxed from parallel spins. With the full k-points, and relaxed only where that promised a gain, the best other state lies 6.4 meV per Ag higher.", "The Ag ions lie on a symmetry axis and, by a rough count from the net moment, may have their d level partly filled, and no run started from a Jahn–Teller distortion that alternates from ion to ion. So r²SCAN could have missed a gap that needs such a distortion, or an order of the orbitals or charges.", "It is a half-metal, with its gap in the majority spin. The polarisation's average reaches an edge of that gap, so the polarisation isn't a half-metal's 100% in the other spin, and the crystal may only be near one."]}}